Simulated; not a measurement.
{"material": "amorphous Si₄₆Te₃₁S₂₃", "family": "selector and phase-change alloys", "design": {"base": "Si", "second": "Te", "second_percent": 31, "third": "S", "third_percent": 23, "fourth": null, "fourth_percent": 0}, "nominal_atomic_percent": {"S": 23.0, "Si": 46.0, "Te": 31.0}, "method": "A learned potential (a NEP) cooled 6 melts of about 100 atoms (starting temperature 1200 K) at 0.7 K/ps, under 0.3 GPa, and another, PET-MAD, annealed them. r²SCAN+rVV10 then relaxed each glass's atoms and volume at 0 K. The melts were cooled under a load, which was chosen to bring six trial glasses near their measured densities. So fast a quench leaves more disorder than a real glass has, and the composition may really crystallise or unmix. VASP then calculated the cells in r²SCAN+rVV10 at one k-point, without spin. A cell counts as relaxed if no force is over 0.15 eV/Å. A learned potential proposes how the ions follow a strain or a field, and directions in which it slides are pinned. That can leave one cell's modulus a fifth too high. The moduli are Voigt's averages, an upper bound. Neighbours are counted within 0.4 Å of the sum of their covalent radii but not across four-membered rings, and their means are over the atoms. The mean bond length averages each kind of bond's median. The formation energy is from the elements' crystals and molecules, whose runs had their own cutoff and k-meshes, with no correction. The electrons' responses are plain r²SCAN's. The spectrum is of independent electrons on a finer mesh, with the empty bands raised by HSE06's shift. Tauc's line is fitted where α is 100,000 to 400,000 per cm. The index is at 1550 nm, from that spectrum alone. The index leaves out the defects' absorption, below the Tauc gap or under 0.25 eV in r²SCAN. A nearly gapless cell's index can be a fifth from the others'.", "check_against_measurements": {"summary": "Against measurements on chalcogenide films and glasses, this method's mean error, and its root-mean-square error in a change, were: density 3% low and 4% (32 cases, and 1 with no value); Young's modulus 14% low and 20% (32 cases); index 7% high and 11% (18 cases); dielectric constant κ 4% high and 24% (8 cases, and 2 with no value); Tauc gap 22% low and 29% (27 cases). Over amorphous materials of all sorts, they were 1% high and 2% for 50 bond lengths, and 1% high and 13% for 53 coordination numbers. Between like materials the Tauc gap did no better than predicting no change. There were too few cases to judge dielectric constant κ. No formation energy or thermal conductivity was compared.", "properties": {"density": {"bar": "met", "least_change_taken_as_resolved": "10%"}, "Young's modulus": {"bar": "missed, with an error in a change of 20%, against a bar of 13% and 44% for predicting no change", "least_change_taken_as_resolved": "22%"}, "refractive index": {"bar": "missed, with an error in a change of 11%, against a bar of 3.5% and 22% for predicting no change", "least_change_taken_as_resolved": "13%"}, "mean bond length": {"bar": "missed, with an error in a change of 2.7% among films, against a bar of 2% and 22% for predicting no change", "least_change_taken_as_resolved": "4%"}, "mean coordination number": {"bar": "missed, with an error in a change of 13% (15% among films), against a bar of 10% and 69% for predicting no change", "least_change_taken_as_resolved": "17%"}}, "failed": {"Tauc gap, between like materials": "an error in a change of 29%, against a bar of 9% and 24% for predicting no change"}}, "remarks": ["Tauc's line is fitted to the cells' mean r²SCAN spectrum of independent electrons, raised by that much, where α is 100,000 to 400,000 cm⁻¹."], "density_g_per_cm3": {"mean": 3.396, "standard_error": 0.015, "cells": 6}, "youngs_modulus_gpa": {"mean": 28.703, "standard_error": 0.848, "cells": 6}, "refractive_index": {"mean": 2.786, "standard_error": 0.045, "cells": 4}, "static_dielectric_constant": {"mean": 9.726, "standard_error": 0.486, "cells": 4}, "tauc_gap_ev": {"mean": 1.243, "standard_error": 0.08, "cells": 4}, "mean_coordination": {"mean": 2.927, "standard_error": 0.004, "cells": 6}, "mean_bond_length_angstrom": {"mean": 2.371, "standard_error": 0.001, "cells": 6}, "formation_energy_ev_per_atom": {"mean": -0.157, "standard_error": 0.008, "cells": 6}, "reuss_lower_bound_on_youngs_modulus_gpa": 25.485, "neighbours": {"S": {"Si": {"number": 2.014, "median_distance_angstrom": 2.153}}, "Si": {"S": {"number": 1.007, "median_distance_angstrom": 2.153}, "Si": {"number": 1.659, "median_distance_angstrom": 2.362}, "Te": {"number": 1.304, "median_distance_angstrom": 2.532}}, "Te": {"Si": {"number": 1.935, "median_distance_angstrom": 2.532}, "Te": {"number": 0.118, "median_distance_angstrom": 2.826}}}, "spectrum": {"note": "Near and below the gap it includes the defect states that so fast a quench leaves.", "photon_energy_ev": [0.2, 0.7, 1.2, 1.7, 2.2, 2.7, 3.2, 3.7, 4.2], "epsilon_2": [0.0, 0.192, 0.717, 1.505, 2.984, 4.466, 5.641, 6.776, 7.889]}, "notes_on_the_results": {"remarks": ["HSE06's highest filled and lowest empty levels at Γ, which may be a defect's, lie 1.00, 1.22, 0.69, 1.29 eV apart in the cells. It puts the six levels on each side of the gap 0.43 eV further apart, on average, than r²SCAN does.", "The cells' own indices are 2.849, 2.681, 2.873, 2.737, and those cells' mean density is 3.381 g/cm³."]}, "run_times": ["melt and quench on a learned NEP in LAMMPS, and an anneal on PET-MAD-S 1.6, 6 runs (100 atoms): 1,048 to 1,180 s each on 4 vCPUs (AMD EPYC).", "r²SCAN+rVV10 relaxation in VASP, 6 runs (100 atoms): 380 to 1,916 s each on 16 vCPUs (AMD EPYC).", "r²SCAN response to a field in VASP, 4 runs (100 atoms): 939 to 2,521 s each on 16 vCPUs (AMD EPYC, Intel Xeon).", "r²SCAN+rVV10 force constants in VASP, 4 runs (100 atoms): 480 to 782 s each on 16 vCPUs (AMD EPYC, Intel Xeon).", "r²SCAN+rVV10 elastic constants in VASP, 6 runs (100 atoms): 991 to 1,539 s each on 16 vCPUs (AMD EPYC).", "HSE06 levels in VASP, 4 runs (100 atoms): 127 to 164 s each on 16 vCPUs (AMD EPYC, Intel Xeon).", "r²SCAN optical spectrum in VASP, 4 runs (100 atoms): 672 to 837 s each on 16 vCPUs (AMD EPYC, Intel Xeon)."]}